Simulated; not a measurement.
{"formula": "Ca2Rh4SnGe3", "space_group": "P-4m2", "property": "electric field gradients and quadrupole couplings", "method": {"name": "r²SCAN", "program": "dft", "known_error": "In our tests on 74 crystals, 83 quadrupole couplings of various elements lay typically 10% from the measured ones, and within 25% four times in five, though small ones can be far off."}, "notes": ["The gradients are for atoms at rest. Vzz is the tensor's principal value of largest size. A coupling is the size of eQVzz/h, for the isotope's tabulated quadrupole moment Q (Stone, IAEA, INDC(NDS)-0833, 2021). A site's number counts its element's sites in the structure's order.", "Spin–orbit coupling is left out, which can move the gradients at and beside Sn. In our tests it moved some heavy elements' by next to nothing, and Bi's in Bi₂Se₃ by over half."], "structure": {"cell": {"a": 4.234, "c": 10.363}, "sites": [["Ca", "2g", 0, 0.5, 0.2412], ["Rh", "1a", 0, 0, 0], ["Rh", "1b", 0.5, 0.5, 0], ["Rh", "2g", 0, 0.5, 0.6426], ["Sn", "1c", 0.5, 0.5, 0.5], ["Ge", "1d", 0, 0, 0.5], ["Ge", "2g", 0, 0.5, 0.8783]], "relaxed_in": "r²SCAN", "starting_structure": "a calculated one from the Alexandria database"}, "values": {"sites": {"Ca": {"Vzz_1e21_V_per_m2": 1.0, "asymmetry": 0.27, "Vzz_axis": "along c", "isotope": "43Ca", "quadrupole_coupling_size_MHz": 0.99, "highest_NQR_line_MHz": 0.211}, "Rh1": {"Vzz_1e21_V_per_m2": 3.4, "asymmetry": 0.0}, "Rh2": {"Vzz_1e21_V_per_m2": 3.57, "asymmetry": 0.0}, "Rh3": {"Vzz_1e21_V_per_m2": -3.68, "asymmetry": 0.03}, "Sn": {"Vzz_1e21_V_per_m2": -13.0, "asymmetry": 0.0}, "Ge1": {"Vzz_1e21_V_per_m2": -6.62, "asymmetry": 0.0, "isotope": "73Ge", "quadrupole_coupling_size_MHz": 31.4, "highest_NQR_line_MHz": 5.23}, "Ge2": {"Vzz_1e21_V_per_m2": -5.87, "asymmetry": 0.04, "isotope": "73Ge", "quadrupole_coupling_size_MHz": 27.8, "highest_NQR_line_MHz": 4.63}}}, "ground_state": {"method": "r²SCAN", "program": "dft", "energy_above_hull_meV_per_atom": 61, "magnetic_order": "none"}, "notes_on_the_results": {"notes": ["At Rh1, Rh2, Rh3, Sn, Ge1 and Ge2, a coarser mesh of k-points may change the gradient by up to a quarter, or by 0.04 × 10²¹ V/m² where it is small."]}, "run_times": {"this_property": ["r²SCAN single point with electric field gradients (10 atoms, 2,250 k-points): 32 s on 16 vCPUs (AMD EPYC).", "r²SCAN single point with electric field gradients (10 atoms, 968 k-points): 50 s on 4 vCPUs (AMD EPYC).", "Together these used 12 vCPU-minutes."]}}